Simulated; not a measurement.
{"material": "amorphous SiO₂/largely crystalline HfO₂ with an oxide layer of 75% Sm and 25% Ta", "family": "dipole layers between amorphous silica and largely crystalline hafnia", "design": {"dopant": "Sm", "codopant": "Ta", "share": 25}, "added_cations_1e14_per_cm2": {"Sm": 5.44, "Ta": 1.81}, "method": "Learned potentials made this structure. NEP89 quenched the two films, and PET-MAD relaxed them, and then, with every mass set to 25 u, melted the middle of the stack at 5000 K, held it at 3200 K for 4.5 ps, cooled it to 1400 K in 9 ps and then to 100 K, and relaxed it. r²SCAN in our DFT code at 500 eV (PAW, Γ point, dipole correction) then relaxed it for up to 12 steps, towards 0.12 eV/Å. Atoms tagged 0 stayed where the potentials put them, and those tagged 2 moved as one body. The undoped stacks' and crystalline oxides' values were calculated beforehand in our DFT code, with the same PAW files. A threshold shift is the vacuum step of a blank, which is the same stack with a layer of HfO₂, less this stack's. The learned potential is poor for open 4f shells, so it melted Y in place of Sm, and only the DFT relaxation tells the two apart. There Sm is trivalent, with its 4f electrons held in the core, so their levels are left out of the gap.", "check_against_measurements": "This method missed its check: for six elements, differences between mean shifts were 0.32 V off, where 0.25 was allowed and predicting no change gives 0.44. That supports a large change's direction, and not its size. The other quantities are unchecked. No measured shift was compared for Sm.", "limits": "There is no silicon channel, gate metal or fixed charge, and the layer was put at the interface by hand. The potentials have no explicit long-range electrostatics. PET-MAD's energies favour large dipoles more than r²SCAN's do, so it probably exaggerates differences between layers. The slab's free faces can set its gap. The melt's height is fixed by an assumed volume for each oxide, which the added thickness mostly repeats.", "note": "This is one small glass. Its step scatters from glass to glass by 0.6 to 1.2 V, depending on the layer, so only the mean of many is a prediction. A state's shares are as our DFT code divides it among the atoms, and another division would give other shares.", "caution": "Some of these results are doubtful; see the notes after them.", "zero_of_the_shifts": "The blank only adds HfO₂ to HfO₂, which should shift nothing, yet its vacuum step lies 0.26 ± 0.05 V from that of the stack with no layer, for an unknown cause. So the zero of these shifts is unsure by about that much, and those from the blank were mostly more negative than the measured ones.", "threshold_shift_of_all_cells_V": {"mean": -0.351, "standard_error": 0.07, "cells": 128, "mean_from_the_stack_with_no_layer": -0.087}, "r2SCAN": {"vacuum_step_hafnia_less_silica_eV": -0.881, "slab_gap_eV": 4.16, "highest_filled_state_shares": {"O": 0.95, "Si": 0.0, "Hf": 0.05, "Ta": 0.0, "Sm": 0.0}, "lowest_empty_state_shares": {"O": 0.46, "Si": 0.0, "Hf": 0.34, "Ta": 0.15, "Sm": 0.04}, "threshold_shift_V": -0.471, "largest_force_left_eV_per_angstrom": 0.161, "dopants": {"Sm": {"effective_coordination_number": 5.14, "oxygen_bond_angstrom": 2.32, "share_of_its_oxygens_on_Si": 0.32, "share_of_its_oxygens_on_Hf": 0.61}, "Ta": {"effective_coordination_number": 4.56, "oxygen_bond_angstrom": 1.922, "share_of_its_oxygens_on_Si": 0.2, "share_of_its_oxygens_on_Hf": 0.5}}, "Si_O_Si_bridges": 43, "oxygens_on_one_Si": 10, "O_O_bonds": 0}, "structure_from_the_learned_potentials": {"cell_angstrom": [10.5, 10.5, 29.0], "elements": "O O O O Si O O Si O Si O Si O O O O O Si Si O O Si Si Si O Si O O O Si O O O Si Si O O O Si O Si O O Si O Si O O Si O O O O O Si O O O O O O Si O Si Si O O O Si O O Si O O Hf O O O O O Hf O Hf Hf O O O Hf Hf O Hf Hf O O Hf Hf O O O O O O O O O Hf O O Hf Hf O O O O O O O Hf O O O Hf Hf Hf O Hf Hf O O O Hf O O O Hf O O O Hf O Hf O Hf O O Ta O Sm O O O O O O O Sm Ta Sm Sm O O Sm Sm O O O", "tags": "1110101011001110101010100111111101010000011100000000000110011100111100011122121222121121222221111111221212212122121121211121112222122112211121221111111111111111111111", "positions_angstrom": [[2.111, 2.709, 12.116], [7.74, 7.839, 9.867], [9.666, 2.57, 11.899], [5.884, 2.443, 5.411], [2.942, 1.523, 11.348], [0.564, 1.267, 5.326], [4.421, 1.324, 12.051], [8.22, 1.629, 8.211], [9.029, 5.911, 8.804], [3.912, 5.301, 10.461], [4.979, 0.571, 7.176], [3.121, 4.092, 7.594], [6.825, 0.436, 12.304], [0.602, 9.075, 9.988], [9.68, 6.572, 11.203], [8.508, 2.124, 5.172], [7.954, 8.188, 12.499], [9.2, 8.319, 5.788], [1.445, 8.143, 8.94], [8.0, 7.351, 5.182], [5.629, 0.638, 9.904], [5.835, 0.018, 8.43], [8.146, 7.125, 11.326], [1.862, 1.843, 8.688], [3.276, 1.653, 5.542], [4.339, 7.883, 8.941], [8.549, 2.202, 9.662], [3.341, 4.79, 9.056], [10.493, 4.234, 10.057], [10.233, 5.805, 9.865], [6.522, 3.893, 13.412], [1.06, 6.595, 9.321], [7.012, 6.582, 7.459], [6.042, 5.052, 12.399], [3.934, 6.487, 6.081], [2.956, 8.599, 9.34], [9.583, 1.3, 7.408], [5.411, 6.386, 5.387], [4.66, 1.943, 6.361], [0.157, 7.94, 5.139], [6.974, 6.236, 5.858], [2.097, 0.194, 11.561], [3.104, 1.848, 9.756], [9.937, 2.72, 10.358], [1.915, 0.639, 7.597], [9.534, 1.0, 5.804], [1.792, 3.168, 7.726], [2.84, 7.321, 5.222], [8.152, 7.243, 8.42], [7.395, 0.229, 8.023], [2.162, 9.77, 5.336], [4.149, 7.168, 7.522], [7.429, 4.682, 5.54], [3.195, 5.057, 6.306], [1.643, 8.293, 5.719], [4.874, 9.217, 11.761], [4.503, 6.812, 10.194], [9.048, 9.944, 5.537], [7.467, 2.858, 7.453], [7.215, 5.85, 11.648], [5.126, 4.48, 11.147], [5.469, 0.157, 11.45], [4.41, 3.12, 7.45], [1.981, 0.748, 5.951], [2.521, 4.14, 12.849], [0.584, 1.775, 9.673], [5.52, 8.94, 8.658], [1.318, 4.336, 13.922], [7.337, 3.072, 5.845], [9.196, 7.953, 7.391], [1.437, 8.235, 7.316], [1.026, 9.461, 11.545], [5.499, 2.869, 18.301], [0.635, 9.02, 20.027], [2.239, 0.59, 23.433], [0.487, 6.989, 23.857], [2.855, 1.26, 19.097], [2.243, 9.837, 21.849], [3.331, 0.426, 16.264], [5.74, 9.844, 21.845], [9.238, 0.592, 23.431], [5.74, 7.317, 22.046], [9.186, 9.708, 19.268], [5.739, 0.594, 23.43], [10.103, 4.095, 17.978], [4.852, 2.792, 15.687], [5.739, 2.067, 22.04], [8.482, 9.968, 13.18], [7.491, 8.431, 22.329], [7.49, 4.549, 23.802], [5.739, 5.844, 23.434], [0.491, 3.177, 22.331], [3.991, 4.548, 23.806], [0.589, 3.137, 20.264], [5.742, 8.165, 19.245], [3.858, 2.006, 17.441], [8.412, 1.262, 14.251], [1.684, 5.883, 18.949], [4.044, 8.746, 20.165], [8.959, 1.373, 19.208], [0.49, 4.547, 23.802], [9.24, 7.312, 22.036], [9.871, 3.041, 15.678], [7.493, 6.991, 23.856], [7.461, 8.797, 20.074], [7.49, 3.181, 22.328], [2.24, 7.31, 22.043], [7.904, 10.145, 17.692], [3.988, 8.429, 22.333], [9.216, 3.393, 19.583], [7.49, 9.799, 23.804], [0.488, 9.796, 23.8], [7.273, 2.902, 20.258], [2.24, 2.06, 22.041], [6.007, 10.315, 15.032], [0.708, 7.412, 16.454], [3.988, 6.99, 23.861], [5.889, 4.357, 19.66], [9.241, 2.063, 22.041], [7.729, 4.559, 18.556], [5.608, 6.27, 19.346], [2.158, 4.059, 19.484], [3.989, 3.18, 22.331], [0.921, 7.593, 18.428], [5.271, 0.314, 17.906], [2.509, 9.98, 19.733], [2.239, 5.84, 23.434], [5.739, 4.595, 21.847], [3.989, 1.74, 23.857], [3.991, 9.798, 23.806], [9.238, 0.706, 16.147], [7.488, 1.741, 23.854], [9.237, 9.84, 21.846], [10.425, 10.028, 17.478], [6.952, 1.392, 18.422], [9.24, 4.589, 21.845], [0.49, 1.738, 23.86], [0.496, 0.646, 15.079], [8.336, 4.189, 16.626], [10.192, 10.069, 12.269], [9.239, 5.843, 23.428], [3.42, 5.408, 15.844], [0.49, 8.426, 22.328], [2.242, 4.589, 21.85], [7.694, 2.12, 16.76], [4.88, 4.662, 15.084], [6.53, 4.989, 16.008], [3.778, 7.845, 12.915], [5.174, 6.051, 13.425], [3.658, 8.638, 15.047], [5.698, 8.252, 17.25], [8.912, 9.368, 15.076], [2.43, 3.464, 17.576], [1.753, 8.312, 12.406], [3.887, 3.808, 13.576], [1.6, 9.521, 15.928], [4.838, 9.622, 16.213], [0.08, 2.348, 13.736], [6.238, 1.847, 14.021], [2.43, 8.91, 18.026], [3.984, 3.723, 20.179], [8.877, 7.691, 16.427], [1.003, 4.826, 16.175], [9.329, 5.704, 15.842], [9.401, 7.737, 18.526], [2.764, 5.323, 11.685]]}, "structure_after_r2SCAN": {"cell_angstrom": [10.5, 10.5, 29.0], "elements": "O O O O Si O O Si O Si O Si O O O O O Si Si O O Si Si Si O Si O O O Si O O O Si Si O O O Si O Si O O Si O Si O O Si O O O O O Si O O O O O O Si O Si Si O O O Si O O Si O O Hf O O O O O Hf O Hf Hf O O O Hf Hf O Hf Hf O O Hf Hf O O O O O O O O O Hf O O Hf Hf O O O O O O O Hf O O O Hf Hf Hf O Hf Hf O O O Hf O O O Hf O O O Hf O Hf O Hf O O Ta O Sm O O O O O O O Sm Ta Sm Sm O O Sm Sm O O O", "tags": "1110101011001110101010100111111101010000011100000000000110011100111100011122121222121121222221111111221212212122121121211121112222122112211121221111111111111111111111", "positions_angstrom": [[2.281, 2.901, 11.94], [7.805, 7.908, 9.851], [9.596, 2.716, 11.828], [5.884, 2.443, 5.411], [2.989, 1.576, 11.305], [0.564, 1.267, 5.326], [4.437, 1.325, 12.018], [8.22, 1.629, 8.211], [9.038, 5.926, 8.811], [4.078, 5.308, 10.371], [4.979, 0.571, 7.176], [3.121, 4.092, 7.594], [6.875, 0.451, 12.226], [0.712, 9.131, 9.992], [9.784, 6.668, 11.17], [8.508, 2.124, 5.172], [7.922, 8.099, 12.525], [9.2, 8.319, 5.788], [1.498, 8.162, 8.94], [8.0, 7.351, 5.182], [5.649, 0.724, 9.854], [5.835, 0.018, 8.43], [8.226, 7.149, 11.282], [1.862, 1.843, 8.688], [3.276, 1.653, 5.542], [4.407, 7.885, 8.918], [8.551, 2.25, 9.631], [3.368, 4.807, 9.038], [10.55, 4.279, 9.995], [10.274, 5.847, 9.839], [6.761, 3.94, 13.276], [1.101, 6.621, 9.293], [7.012, 6.582, 7.459], [6.246, 5.019, 12.207], [3.934, 6.487, 6.081], [3.02, 8.55, 9.376], [9.583, 1.3, 7.408], [5.411, 6.386, 5.387], [4.66, 1.943, 6.361], [0.157, 7.94, 5.139], [6.974, 6.236, 5.858], [1.978, 0.392, 11.659], [3.134, 1.773, 9.7], [9.933, 2.791, 10.302], [1.915, 0.639, 7.597], [9.534, 1.0, 5.804], [1.792, 3.168, 7.726], [2.84, 7.321, 5.222], [8.152, 7.243, 8.42], [7.395, 0.229, 8.023], [2.162, 9.77, 5.336], [4.149, 7.168, 7.522], [7.429, 4.682, 5.54], [3.195, 5.057, 6.306], [1.643, 8.293, 5.719], [4.922, 9.262, 11.561], [4.698, 6.802, 10.119], [9.048, 9.944, 5.537], [7.467, 2.858, 7.453], [7.388, 5.775, 11.388], [5.264, 4.424, 11.008], [5.518, 0.219, 11.389], [4.41, 3.12, 7.45], [1.981, 0.748, 5.951], [2.73, 4.268, 12.748], [0.589, 1.814, 9.673], [5.565, 8.945, 8.63], [1.502, 4.514, 13.748], [7.337, 3.072, 5.845], [9.196, 7.953, 7.391], [1.437, 8.235, 7.316], [1.008, 9.566, 11.564], [5.67, 2.912, 18.121], [0.844, 9.106, 19.744], [2.491, 0.802, 23.116], [0.739, 7.201, 23.54], [3.034, 1.346, 18.796], [2.495, 10.049, 21.532], [3.688, 0.547, 15.883], [5.992, 10.056, 21.528], [9.49, 0.803, 23.114], [5.992, 7.529, 21.729], [9.432, 9.831, 18.961], [5.991, 0.806, 23.112], [10.289, 4.258, 17.666], [5.081, 3.058, 15.598], [5.991, 2.279, 21.722], [8.464, 9.924, 13.17], [7.742, 8.643, 22.012], [7.742, 4.76, 23.485], [5.991, 6.055, 23.117], [0.743, 3.388, 22.014], [4.243, 4.76, 23.489], [0.833, 3.353, 19.948], [5.977, 8.327, 19.03], [4.044, 2.1, 17.209], [8.607, 1.242, 14.104], [1.843, 6.058, 18.569], [4.258, 8.891, 19.869], [9.194, 1.554, 18.801], [0.742, 4.758, 23.485], [9.492, 7.524, 21.719], [10.0, 3.0, 15.52], [7.745, 7.203, 23.539], [7.707, 8.932, 19.805], [7.742, 3.393, 22.011], [2.492, 7.521, 21.726], [8.113, 10.267, 17.431], [4.24, 8.641, 22.016], [9.456, 3.542, 19.277], [7.742, 10.01, 23.487], [0.74, 10.008, 23.483], [7.53, 3.077, 19.968], [2.492, 2.271, 21.724], [6.363, 10.159, 14.823], [1.079, 7.417, 16.115], [4.239, 7.201, 23.544], [6.127, 4.5, 19.365], [9.493, 2.274, 21.724], [7.918, 4.653, 18.218], [5.882, 6.427, 19.064], [2.404, 4.298, 19.222], [4.241, 3.392, 22.014], [1.059, 7.766, 18.024], [5.49, 0.336, 17.679], [2.694, 10.065, 19.391], [2.491, 6.052, 23.117], [5.991, 4.807, 21.53], [4.241, 1.951, 23.54], [4.243, 10.01, 23.489], [9.481, 0.791, 15.984], [7.74, 1.953, 23.538], [9.489, 10.052, 21.529], [10.722, 10.156, 17.309], [7.147, 1.509, 18.142], [9.492, 4.801, 21.528], [0.741, 1.95, 23.543], [0.678, 0.699, 14.863], [8.592, 4.275, 16.33], [10.091, 10.083, 12.136], [9.491, 6.054, 23.111], [3.702, 5.692, 15.602], [0.742, 8.638, 22.011], [2.494, 4.8, 21.533], [7.716, 2.206, 16.404], [5.144, 4.869, 14.916], [6.791, 5.361, 15.775], [3.865, 7.762, 12.665], [5.438, 6.082, 13.198], [3.974, 8.64, 14.799], [6.038, 8.294, 17.009], [9.123, 9.356, 14.991], [2.705, 3.62, 17.355], [1.751, 8.523, 12.551], [4.084, 3.904, 13.468], [1.822, 9.468, 15.439], [5.08, 9.648, 15.982], [0.304, 2.418, 13.528], [6.441, 1.912, 14.054], [2.676, 9.014, 17.679], [4.222, 3.92, 19.891], [8.367, 7.647, 16.206], [1.29, 5.103, 15.986], [9.488, 5.833, 15.584], [9.534, 7.902, 18.119], [2.983, 5.488, 11.624]]}, "notes_on_the_results": {"known_limit": "Where our DFT code holds a lanthanide's 4f shell in the core, it uses pslibrary's PAW files with an added f projector. That projector was set by agreement with VASP, so a repeat in VASP isn't wholly independent. "}, "run_times": ["melt and quench of 2 cells with the learned potential PET-MAD, 64 runs (166 atoms): 3,091 to 5,809 s each on 4 vCPUs (AMD EPYC, Intel Xeon).", "r²SCAN relaxation in our DFT code, 128 runs (166 atoms): 147 to 1,119 s each on 16 vCPUs (AMD EPYC, Intel Xeon).", "HSE06 single point in our DFT code, 4 runs (166 atoms): 480 to 665 s each on 16 vCPUs (AMD EPYC)."]}